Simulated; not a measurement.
{"title": "On ZnF₂(110), one Zn atom takes 1 Me₂amd in exchange for the surface's halide", "sort": "ligand exchange", "process": "A model of a step in thermal atomic layer etching. Materials and reagents are varied systematically, so this pair needn't be a known or workable etch.", "surface": "ZnF₂(110). The reacting atom is one of the top Zn atoms, chosen for its low coordination. It starts with 5 F as neighbours, of which no F is terminal.", "notation": "Each energy is that of its equation's right side less the left, so it's negative where energy is released. What isn't in square brackets is a gas. Me₂amd is N,N'-dimethylacetamidinate.", "series": [{"series": "On fluorides and fluorinated surfaces, a metal atom takes 1 Me₂amd in exchange for the surface's halide", "what_changes": "the surface", "here": "ZnF₂(110)"}, {"series": "On the (110) face of a rutile difluoride, a metal atom takes 1 Me₂amd in exchange for the surface's halide", "what_changes": "the compound", "here": "ZnF₂"}, {"series": "On ZnF₂(110), one Zn atom takes 1 of an anionic ligand in exchange for the surface's halide", "what_changes": "the ligand", "here": "Me₂amd"}, {"series": "On ZnF₂(110), one Zn atom takes one Me₂amd after another", "what_changes": "their number", "here": 1}], "method": {"slab": "The slab was cut from the crystal, at r²SCAN+rVV10's lattice, as a stoichiometric and nonpolar one whose ending the learned potential PET-MAD chose. Both its sides were relaxed in r²SCAN+rVV10 before its lowest atoms were held. For this record DFT relaxed all but the 40 held atoms of the slab's 144 (Zn₄₈F₉₆), in a periodic cell of 13.24 by 14.13 Å at 62° (1.65 nm²) that is 30 Å high.", "dft": "Plane-wave PAW DFT in our DFT code, with a cutoff of 570 eV (around which the plane waves fade out), the Γ point alone, Gaussian smearing of 0.02 eV and a dipole correction. Each gas is one molecule in a box, at the same cutoff. Structures were converged on r²SCAN+rVV10's own forces, to 0.03 eV/Å unless a doubt says otherwise, by our optimiser, in which a learned potential only chooses the next point. Each energy is then a single point with a search for lower electronic states, magnetic ones included. The values in HSE06-D3(BJ), rev-vdW-DF2, RPBE and ωB97M-V are such single points on r²SCAN+rVV10's structures, and not those methods' own minima or saddles. RPBE has no dispersion term, so can put a state that dispersion binds, as it does a large adsorbed molecule, far too high.", "search": "Each changed surface was searched with the potential PET-MAD-S 1.6, learned from r²SCAN without spin, with D3(BJ) added, in 144 to 624 relaxations from random starts, short hot dynamics, ligands placed anew and hops of anions. Only forms in which every ligand is whole and bonded to the reacting atom, and no other metal atom has moved by over 1.6 Å, were counted. Those counts include a deeper search, from new starts and with more moves of anions, for the surface without its Zn atom and 2 F. The vacancy was also searched without the limit on moves. More starts were then made from these states' forms and their relatives' (with other ligands, or more or fewer, on this slab or a like one), and most were first relaxed and ranked with a second learned potential. Such a start led DFT to the given form of [the surface with 1 Me₂amd on its Zn atom and 1 F fewer]. This record's counts and times leave out that ranking, and the starts that weren't kept. Molecules' shapes and spins were searched with the learned potential OrbMol-v2. DFT relaxed the lowest one or few of each, and its own lowest is given. A lower form may exist.", "crystal": "The bulk crystal is ZnF₂ in the space group P4_2/mnm, relaxed in r²SCAN+rVV10, with a 5×5×7 mesh of k-points."}, "known_errors": ["This sort missed our check against the temperatures at which chlorosilanes and TiCl₄ begin to etch fluoride powders, which tests only an order. Over 17 cases, the energy of an atom's whole removal from one flat face in r²SCAN+rVV10 put 28 of 38 like pairs (74%) in the measured order, where the mark was 75% and chance gives 50%. Those cases rest on seven slabs, and no other ligand or sort of surface was tested.", "A search with twice the effort and another seed led DFT to a form of one of the changed surfaces over 0.1 eV lower in 11 of 46 repeated cases (by up to 1.33 eV). Those repeats were made without any deeper search. On halides, slabs with 1.5 to 2.1 times the atoms changed 12 cases' energies by 0.076 eV on average (2.1% of their mean size), and by at most 0.22. VASP, on the same structures and where it found the same total moments, changed 26 cases' energies by 0.035 eV on average (1.3% of their mean size), and by at most 0.18. A finer k-mesh changed 24 cases' energies by 0.007 eV on average (0.2% of their mean size), and by at most 0.08.", "With two or more ligands on the atom, one search alone can miss a far lower form. ", "Molecules and crystals passed our check of the changes between like cases, against measured or tabulated enthalpies, which include the vibrations that these energies lack. r²SCAN+rVV10's mean errors, with their shares of the enthalpies' mean size, were 0.17 eV (5%) for 19 sublimations of halides, 0.10 eV (9%) for 13 gaseous dimers and adducts, 0.31 eV (33%) for 9 gas reactions that each exchange two to four F for Cl (half of it from InF₃ alone) and 0.33 eV (35%) for 4 reactions that form gaseous acetylacetonates. In the first two groups its values mostly lie above the enthalpies. On r²SCAN+rVV10's structures the four shares were 4, 8, 50 and 52% in HSE06-D3(BJ); 11, 10, 39 and 46% in rev-vdW-DF2; 43, 42, 41 and 53% in RPBE; 4, 5, 35 and 24% in ωB97M-V.", "Energies are electronic ones, extrapolated to no smearing, with no zero-point, thermal or entropy terms and no spin–orbit coupling. They hold for this slab and coverage, and the slab's size wasn't varied for this case.", "These are differences between minima. No barrier was calculated, nor any decomposition of the ligands, and each gas is the one written molecule, though some would condense or form larger ones."], "values": [{"quantity": "energy to take up the last ligand from its acid", "definition": "[the starting surface] + H(Me₂amd) → [the surface with 1 Me₂amd on its Zn atom and 1 F fewer] + HF", "eV": {"r²SCAN+rVV10": -0.58, "HSE06-D3(BJ)": -0.51, "rev-vdW-DF2": -0.51, "RPBE": 0.53, "ωB97M-V": -0.58}, "agreement": "The 4 methods with dispersion agree on the sign, and span 0.07 eV, or 12% of r²SCAN+rVV10's value. RPBE, without dispersion, has the opposite sign to r²SCAN+rVV10."}, {"quantity": "energy for the atom to leave with its ligands", "definition": "[the surface with 1 Me₂amd on its Zn atom and 1 F fewer] → [the surface without its Zn atom and 2 F] + ZnF(Me₂amd)", "eV": {"r²SCAN+rVV10": 4.46, "HSE06-D3(BJ)": 3.91, "rev-vdW-DF2": 3.53, "RPBE": 1.33, "ωB97M-V": 4.29}, "agreement": "The 4 methods with dispersion agree on the sign, and span 0.93 eV, or 21% of r²SCAN+rVV10's value. RPBE, without dispersion, has the same sign as r²SCAN+rVV10."}, {"quantity": "energy for the atom to leave as its plain halide", "definition": "[the starting surface] → [the surface without its Zn atom and 2 F] + ZnF₂", "eV": {"r²SCAN+rVV10": 4.03, "HSE06-D3(BJ)": 3.59, "rev-vdW-DF2": 3.09, "RPBE": 1.83, "ωB97M-V": 3.85}, "agreement": "The 4 methods with dispersion agree on the sign, and span 0.94 eV, or 23% of r²SCAN+rVV10's value. RPBE, without dispersion, has the same sign as r²SCAN+rVV10."}, {"quantity": "energy of the whole removal from this site", "definition": "[the starting surface] + H(Me₂amd) → [the surface without its Zn atom and 2 F] + ZnF(Me₂amd) + HF", "eV": {"r²SCAN+rVV10": 3.88, "HSE06-D3(BJ)": 3.4, "rev-vdW-DF2": 3.02, "RPBE": 1.86, "ωB97M-V": 3.72}, "agreement": "The 4 methods with dispersion agree on the sign, and span 0.86 eV, or 22% of r²SCAN+rVV10's value. RPBE, without dispersion, has the same sign as r²SCAN+rVV10."}, {"quantity": "energy of the vacancy's healing", "definition": "[the surface without its Zn atom and 2 F] → [the surface without its Zn atom and 2 F, with its other metal atoms free to change sites]", "eV": {"HSE06-D3(BJ)": -0.65, "rev-vdW-DF2": -0.64, "RPBE": -0.57, "ωB97M-V": -0.68}}, {"quantity": "energy of the whole removal from the bulk crystal", "definition": "[one Zn atom's share of the bulk crystal] + H(Me₂amd) → ZnF(Me₂amd) + HF", "eV": {"r²SCAN+rVV10": 2.71, "HSE06-D3(BJ)": 2.39, "rev-vdW-DF2": 2.09, "RPBE": 1.31, "ωB97M-V": 2.59}, "agreement": "The 4 methods with dispersion agree on the sign, and span 0.62 eV, or 23% of r²SCAN+rVV10's value. RPBE, without dispersion, has the same sign as r²SCAN+rVV10."}], "notes": ["The energies of leaving and removal are to the vacancy at the atom's own site. Adding the energy of healing gives them once its neighbours have moved."], "states": {"about": "All of these are r²SCAN+rVV10's, unless a key names another method. An atom's number is its place in the cell, and a bonded neighbour is any atom within about 1.3 times the sum of the covalent radii. A slab's gap and edges are those of the whole thin slab at its k-points, surface states and underside included, so they aren't the material's own. Where a molecule has no bound empty level, its LUMO is a state of its box. The dipole is the whole cell's, and is positive where its positive end is on top. Numbers differ from state to state. Positions are those of the reacting atom, its ligands and their bonded neighbours, or of the atoms around a vacancy, with the vacuum along +z.", "each": [{"state": "the starting surface", "formula": "Zn₄₈F₉₆", "bonded_neighbours_Å": {"Zn43": "F87 1.96, F100 2.00, F120 2.00, F97 2.00, F123 2.00"}, "bonds_that_tie_it_to_the_surface_Å": {"Zn43": [1.96, 2.0, 2.0, 2.0, 2.0]}, "bader_charges_e": {"Zn43": 1.52}, "gap_eV": {"r²SCAN+rVV10": 3.79, "HSE06-D3(BJ)": 5.55}, "band_edges_from_the_vacuum_eV": {"r²SCAN+rVV10": {"highest_filled": -8.34, "lowest_empty": -4.55}, "HSE06-D3(BJ)": {"highest_filled": -9.63, "lowest_empty": -4.08}}, "dipole_e_Å": -0.05, "positions_Å": "Zn43 9.98 6.24 13.81; F87 9.83 6.24 11.85; F97 11.22 4.68 13.87; F100 11.22 7.80 13.88; F120 8.77 4.68 14.12; F123 8.77 7.80 14.12"}, {"state": "the surface with 1 Me₂amd on its Zn atom and 1 F fewer", "formula": "Zn₄₈C₄H₉N₂F₉₅", "other_starts_relaxed_by_dft_lie_higher_by_eV": [0.3, 0.34, 0.35, 0.4], "bonded_neighbours_Å": {"Zn43": "N144 1.97, F87 2.00, F100 2.09, F123 2.11, F97 2.12, F120 2.12"}, "bonds_that_tie_it_to_the_surface_Å": {"Zn43": [2.0, 2.09, 2.11, 2.12, 2.12]}, "ligands'_bonds_to_metal_atoms_Å": ["Me₂amd: N144–Zn43 1.97, N148–Zn22 2.15, N148–Zn24 2.12"], "rise_from_its_starting_place_Å": 0.11, "bader_charges_e": {"Zn43": 1.46, "N144": -1.29, "N148": -1.22, "sum over the ligands": -0.46}, "gap_eV": {"r²SCAN+rVV10": 2.66, "HSE06-D3(BJ)": 3.77}, "band_edges_from_the_vacuum_eV": {"r²SCAN+rVV10": {"highest_filled": -6.21, "lowest_empty": -3.55}, "HSE06-D3(BJ)": {"highest_filled": -6.83, "lowest_empty": -3.06}}, "dipole_e_Å": 0.88, "positions_Å": "Zn22 13.25 4.68 14.00; Zn24 13.21 7.74 14.09; Zn43 10.15 6.25 13.91; F87 9.86 6.25 11.93; F97 11.29 4.50 13.57; F100 11.29 7.98 13.60; F120 8.78 4.64 14.05; F123 8.77 7.84 14.05; N144 10.70 6.16 15.80; C145 9.53 6.05 16.68; C146 11.90 6.01 16.29; C147 12.07 5.62 17.73; N148 13.03 6.18 15.52; C149 14.28 6.18 16.33; H150 9.65 6.66 17.58; H151 8.65 6.39 16.15; H152 9.35 5.01 16.98; H153 12.88 4.91 17.85; H154 12.31 6.50 18.35; H155 11.16 5.17 18.13; H156 14.55 5.17 16.66; H157 14.20 6.84 17.19; H158 15.09 6.56 15.72"}, {"state": "H(Me₂amd)", "formula": "C₄H₁₀N₂", "other_starts_relaxed_by_dft_lie_higher_by_eV": [0.05], "bonded_neighbours_Å": {"H1": "N2 1.00"}, "bader_charges_e": {"H1": 0.39, "N6": -1.24}}, {"state": "HF", "formula": "HF", "bonded_neighbours_Å": {"H1": "F2 0.92"}, "bader_charges_e": {"H1": 0.72, "F2": -0.72}}, {"state": "the surface without its Zn atom and 2 F", "formula": "Zn₄₇F₉₄", "other_starts_relaxed_by_dft_lie_higher_by_eV": [0.1, 0.11], "bonded_neighbours_Å": {"F86": "Zn15 1.92, Zn17 1.93", "F96": "Zn42 1.90, Zn22 1.92", "F99": "Zn24 1.90, Zn43 1.91", "F119": "Zn42 1.91, Zn36 1.92", "Zn43": "F128 1.88, F99 1.91, F90 1.99, F124 2.08, F102 2.10", "Zn36": "F131 1.91, F119 1.92, F121 1.96, F118 2.06, F120 2.14", "Zn38": "F128 1.93, F132 1.93, F131 1.95, F123 2.15, F122 2.17, F121 2.22", "Zn22": "F127 1.92, F96 1.92, F97 1.97, F94 2.00, F95 2.18"}, "gap_eV": {"r²SCAN+rVV10": 3.79, "HSE06-D3(BJ)": 5.56}, "dipole_e_Å": 0.13, "positions_Å": "Zn22 13.20 4.50 13.74; Zn36 6.74 4.86 13.82; Zn38 6.72 7.88 14.09; Zn43 10.00 9.27 13.84; F86 9.79 6.23 11.87; F96 11.29 4.52 13.95; F99 11.41 7.98 13.91; F119 8.34 4.06 14.52"}, {"state": "ZnF(Me₂amd)", "formula": "ZnC₄H₉N₂F", "bonded_neighbours_Å": {"Zn1": "F2 1.76, N3 1.99, N7 1.99, C5 2.39"}, "bader_charges_e": {"Zn1": 1.27, "F2": -0.73, "N3": -1.31, "N7": -1.31}, "homo_lumo_gap_eV": {"r²SCAN+rVV10": 4.26, "HSE06-D3(BJ)": 5.03}, "positions_Å": "Zn1 7.45 10.26 9.00; F2 6.29 11.58 9.01; N3 8.25 8.76 10.02; C4 8.29 8.00 11.25; C5 9.02 8.46 8.98; C6 10.00 7.33 8.99; N7 8.83 9.28 7.95; C8 9.55 9.18 6.70; H9 7.58 8.45 11.95; H10 8.00 6.96 11.11; H11 9.28 8.02 11.72; H12 10.77 7.52 9.75; H13 10.49 7.19 8.03; H14 9.50 6.40 9.28; H15 9.38 8.22 6.19; H16 9.19 9.96 6.03; H17 10.63 9.32 6.83"}, {"state": "ZnF₂", "formula": "ZnF₂", "bonded_neighbours_Å": {"Zn1": "F3 1.71, F2 1.71"}, "bader_charges_e": {"Zn1": 1.36, "F3": -0.68}}, {"state": "the surface without its Zn atom and 2 F, with its other metal atoms free to change sites", "formula": "Zn₄₇F₉₄", "other_starts_relaxed_by_dft_lie_higher_by_eV": [0.11], "bonded_neighbours_Å": {"Zn38": "F122 1.93, F86 1.97, F96 2.01, F120 2.03, F131 2.03", "F86": "Zn38 1.97, Zn15 2.03, Zn17 2.03", "F96": "Zn42 1.98, Zn38 2.01, Zn22 2.12", "F120": "Zn24 2.03, Zn43 2.03, Zn38 2.03", "Zn43": "F122 1.93, F90 1.97, F101 2.01, F120 2.03, F123 2.03", "Zn42": "F82 1.96, F96 1.98, F115 2.00, F93 2.01, F131 2.02", "Zn24": "F128 1.94, F127 1.94, F120 2.03, F98 2.03, F99 2.14, F97 2.14", "Zn36": "F119 1.88, F130 1.91, F117 2.01, F118 2.07, F131 2.07"}, "gap_eV": {"r²SCAN+rVV10": 3.79, "HSE06-D3(BJ)": 5.55}, "dipole_e_Å": 0.3}]}, "run_times": ["r²SCAN+rVV10 relaxation in our DFT code, with the learned potential PET-MAD choosing the steps, 11 runs (141 to 158 atoms): 34 to 310 s each on 16 vCPUs (AMD EPYC, AMD EPYC 9755, Intel Xeon).", "r²SCAN+rVV10 single point in our DFT code, with a search for lower electronic states, 11 runs (141 to 158 atoms): 64 to 285 s each on 16 vCPUs (AMD EPYC, AMD EPYC 9755, Intel Xeon, Intel Xeon 6975P-C).", "search for low forms with the learned potential PET-MAD and D3(BJ), 4 runs (141 to 158 atoms): 1,387 to 4,785 s each on 16 vCPUs (AMD EPYC, Intel Xeon).", "search for low forms with the learned potential PET-MAD and D3(BJ), 2 runs (141 to 144 atoms): 1,988 to 2,667 s each on 32 vCPUs (AMD EPYC, Intel Xeon).", "rev-vdW-DF2 single point in our DFT code, with a search for lower electronic states, 4 runs (141 to 158 atoms): 45 to 185 s each on 16 vCPUs (AMD EPYC, AMD EPYC 9755).", "RPBE single point in our DFT code, with a search for lower electronic states, 4 runs (141 to 158 atoms): 33 to 120 s each on 16 vCPUs (AMD EPYC, AMD EPYC 9755).", "HSE06-D3(BJ) single point in our DFT code, with a search for lower electronic states, 2 runs (141 to 144 atoms): 16 to 18 s each on one H200.", "ωB97M-V single point in our DFT code, with a search for lower electronic states, 2 runs (141 to 144 atoms): 42 to 44 s each on one H200.", "HSE06-D3(BJ) single point in our DFT code, with a search for lower electronic states, 2 runs (141 to 158 atoms): 18 to 22 s each on one H100.", "ωB97M-V single point in our DFT code, with a search for lower electronic states, 2 runs (141 to 158 atoms): 42 to 50 s each on one H100.", "search for a molecule's low forms with the learned potential OrbMol-v2, 4 runs (2 to 17 atoms): 10 to 80 s each on 8 vCPUs (AMD EPYC, Intel Xeon).", "r²SCAN+rVV10 relaxation of a molecule in our DFT code, with the learned potential OrbMol-v2 choosing the steps, 5 runs (2 to 17 atoms): 12 to 51 s each on 16 vCPUs (AMD EPYC).", "r²SCAN+rVV10 single point of a molecule in our DFT code, with a search for lower electronic states, 4 runs (2 to 16 atoms): 30 to 47 s each on 8 vCPUs (AMD EPYC).", "rev-vdW-DF2 single point of a molecule in our DFT code, with a search for lower electronic states, 3 runs (2 to 16 atoms): 16 to 47 s each on 8 vCPUs (AMD EPYC).", "RPBE single point of a molecule in our DFT code, with a search for lower electronic states, 3 runs (2 to 16 atoms): 9 to 29 s each on 8 vCPUs (AMD EPYC).", "HSE06-D3(BJ) single point of a molecule in our DFT code, with a search for lower electronic states (16 atoms): 27 s on 16 vCPUs (AMD EPYC).", "ωB97M-V single point of a molecule in our DFT code, with a search for lower electronic states (16 atoms): 129 s on 16 vCPUs (AMD EPYC).", "HSE06-D3(BJ) single point of a molecule in our DFT code, with a search for lower electronic states, 2 runs (2 to 3 atoms): 19 to 22 s each on 8 vCPUs (AMD EPYC).", "ωB97M-V single point of a molecule in our DFT code, with a search for lower electronic states, 2 runs (2 to 3 atoms): 60 to 66 s each on 8 vCPUs (AMD EPYC).", "r²SCAN+rVV10 single point of a molecule in our DFT code, with a search for lower electronic states (17 atoms): 56 s on 16 vCPUs (AMD EPYC).", "rev-vdW-DF2 single point of a molecule in our DFT code, with a search for lower electronic states (17 atoms): 34 s on 16 vCPUs (AMD EPYC).", "RPBE single point of a molecule in our DFT code, with a search for lower electronic states (17 atoms): 26 s on 16 vCPUs (AMD EPYC).", "HSE06-D3(BJ) single point of a molecule in our DFT code, with a search for lower electronic states (17 atoms): 10 s on one H200.", "ωB97M-V single point of a molecule in our DFT code, with a search for lower electronic states (17 atoms): 16 s on one H200.", "r²SCAN+rVV10 single point of the bulk crystal in our DFT code, with a search for lower electronic states (6 atoms): 3 s on 16 vCPUs (AMD EPYC).", "rev-vdW-DF2 single point of the bulk crystal in our DFT code, with a search for lower electronic states (6 atoms): 4 s on 16 vCPUs (AMD EPYC).", "RPBE single point of the bulk crystal in our DFT code, with a search for lower electronic states (6 atoms): 3 s on 16 vCPUs (AMD EPYC).", "HSE06-D3(BJ) single point of the bulk crystal in our DFT code, with a search for lower electronic states (6 atoms): 47 s on 16 vCPUs (AMD EPYC).", "ωB97M-V single point of the bulk crystal in our DFT code, with a search for lower electronic states (6 atoms): 15 s on one H200."]}